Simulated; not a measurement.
{"formula": "CsLuP2S6", "space_group": "P-1", "property": "spin–orbit splittings at the band edges", "method": {"name": "r²SCAN with spin–orbit coupling", "program": "dft", "known_error": "In our tests on 11 semiconductors with no atom heavier than tellurium, r²SCAN's split-off energies were typically 5% under the measured ones (in Carrier and Wei, arXiv:cond-mat/0403409), while its gaps are usually too narrow, and its spin splittings have had only one test against measurement (Sakano et al., arXiv:1205.3005)."}, "notes": ["The bands, and so the gap, were made self-consistent with spin–orbit coupling, with no atom moved.", "The crystal has an inversion, which with time reversal keeps every level twofold, so no band's spins are split.", "Coordinates of k are in the reciprocal axes of the conventional cell.", "The remaining notes are on the crystal's structure and ground state.", "The gap in r²SCAN+rVV10 is typically 20 to 30% too narrow, by our tests."], "structure": {"cell": {"a": 6.983, "b": 6.803, "c": 11.722, "alpha": 73.92, "beta": 81.66, "gamma": 87.59}, "sites": [["Cs", "2i", -0.0076, 0.1813, 0.2132], ["Lu", "2i", 0.4583, 0.691, 0.2669], ["P", "2i", 0.1608, 0.5038, 0.5051], ["P", "2i", 0.4741, 0.8457, 0.9895], ["S", "2i", 0.1772, 0.3735, 0.6815], ["S", "2i", 0.2196, 0.7546, 0.0957], ["S", "2i", 0.24, 0.8018, 0.4465], ["S", "2i", 0.2967, 0.3417, 0.3955], ["S", "2i", 0.3117, 0.33, 0.9365], ["S", "2i", 0.4875, 0.8926, 0.8096]], "relaxed_in": "r²SCAN+rVV10", "starting_structure": "a guess, made by putting other elements into another crystal's structure, and relaxing or resizing it with learned potentials"}, "values": {"r²SCAN_gap_without_the_coupling_eV": 2.8, "r²SCAN_gap_with_the_coupling_eV": 2.8, "valence_top_at": "zone-boundary point k = (0, 0.5, 0.5)", "conduction_bottom_at": "near k = (0.33, 0.14, 0.15)", "valence_spin_splitting_meV": 0, "valence_spin_splitting_coefficient_α_eV_Å": 0, "conduction_spin_splitting_meV": 0, "conduction_spin_splitting_coefficient_α_eV_Å": 0}, "ground_state": {"method": "r²SCAN+rVV10", "program": "dft", "energy_above_hull_meV_per_atom": 0, "magnetic_order": "none"}, "notes_on_the_results": {"notes": ["Without the coupling, neither edge is a threefold level that lies clear of the other bands, so no split-off energy is given."]}, "run_times": {"this_property": ["r²SCAN single point (20 atoms, 24 k-points): 21 s on 4 vCPUs (Intel Xeon).", "r²SCAN single point (20 atoms, 90 k-points): 16 s on 16 vCPUs (Intel Xeon).", "r²SCAN single point with band energies, 2 runs (20 atoms, 24 k-points): 16 s (bands at 75 k-points) and 19 s (bands at 108 k-points) on 16 vCPUs (Intel Xeon).", "r²SCAN+SOC single point with band energies (20 atoms, 24 k-points, with a search for the band edges over many further k-points): 32 s on 16 vCPUs (Intel Xeon).", "Together these used 24 vCPU-minutes."]}}